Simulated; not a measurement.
{"formula": "Cs2U2PuS6", "space_group": "C2/m", "property": "a calculation that gave no result", "of": {"calculation": "a calculation of field gradients", "settings": {"element": "S", "spin_orbit": false}}, "method": {"name": "a calculation of field gradients, for the crystal as relaxed in r²SCAN+rVV10", "program": "dft"}, "notes": ["The remaining notes are on the crystal's structure and ground state.", "A partly filled 5f shell has several states in r²SCAN, and a calculation can end in one that is up to 0.1 eV per atom above the lowest, with another gap and another ranking of the magnetic orders.", "The ground state's moments on uranium and plutonium are the spins alone, without the orbital moments that spin–orbit coupling brings. The real moments on uranium and plutonium, and their order, may be quite different, or they may vanish.", "r²SCAN puts the filled 5f levels of uranium and plutonium too high and the empty ones too low, so the real gap may be much wider than r²SCAN's.", "r²SCAN+rVV10 can choose the wrong magnetic order, or give one to a crystal that really has none."], "caution": "The crystal's structure or ground state is in some doubt; see the notes after the results.", "structure": {"cell": {"a": 7.152, "b": 12.314, "c": 8.468, "beta": 106.34}, "sites": [["Cs", "4g", 0, 0.1654, 0], ["U", "4h", 0, 0.334, 0.5], ["Pu", "2c", 0, 0, 0.5], ["S", "4i", 0.2773, 0, 0.3228], ["S", "8j", 0.2238, 0.1702, 0.6792]], "relaxed_in": "r²SCAN+rVV10", "starting_structure": "a calculated one from the Alexandria database"}, "ground_state": {"method": "r²SCAN+rVV10", "program": "dft", "energy_above_hull_meV_per_atom": 11, "magnetic_order": "antiferromagnetic", "kind_of_order_is_decided_in_this_method": false}, "notes_on_the_results": {"notes": ["The electrons settled in another state when they were calculated again.", "The remaining notes are on the crystal's structure and ground state.", "The magnetic order is undecided, since the runs disagree on how the lowest states rank.", "Against the structure on which the magnetic orders were first compared, the lowest one's relaxation strains the crystal by up to 1.4%."]}, "run_times": {"this_calculation": ["r²SCAN+rVV10 single point with electric field gradients, 3 runs (22 atoms, 30 k-points, spin-polarised): 70 s to 4.1 min each on 16 vCPUs (AMD EPYC), summing to 7.1 min."]}}